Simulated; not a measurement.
{"step": "Ni(tmeda)Cl2* → Ni(tmeda)Cl* + Cl*", "abbreviations": {"tmeda": "tetramethylethylenediamine, C6H16N2"}, "face": "NiSi(010)", "about": "Part of a network of reactions for the thermal atomic layer deposition of NiSi on itself. The slab was cut from the crystal at rev-vdW-DF2's lattice (a = 5.156, b = 3.364, c = 5.600 Å), and is 6.7 Å thick, with its lowest 40% of atoms held and Ni and Si outermost. In rev-vdW-DF2 its surface energy is 16% above that of the lowest face that was tried, (111), at chemical potentials midway between those of the film's equilibria with its two neighbouring solids. In rev-vdW-DF2's tests of this slab with Cl, CO and an adatom, a finer k-mesh than the energies' moved an energy of adsorption by up to 0.01 eV (0.9%), a wider cell (where the site was the same) by 0.05 eV (3.9%), and more held layers by 0.03 eV (2.3%), where the percentages are of those energies' mean size. Large adsorbates in the wide cell also shift the top atoms sideways, by up to 0.5 Å, which those tests don't cover. ", "method": "Plane-wave PAW DFT in our DFT code. rev-vdW-DF2 made the structures and vibrations, from starts that learned potentials proposed, and r²SCAN+rVV10, optB88-vdW and RPBE are single points on those structures. optB88-vdW is close kin to rev-vdW-DF2, so their agreement shows little, and RPBE has no dispersion, so it binds large fragments too weakly. A star marks what is adsorbed. Each fragment is alone in its cell on a clean face, where a film that grows is crowded and rough. Energies are electronic, with no zero-point energy unless they say so. The slab is Ni60Si60, with its lowest 48 atoms held, in a cell of 1.73 nm² by 25 Å, with a dipole correction. Its k-mesh is 2×2 shifted for structures and 3×3 shifted for energies, which are extrapolated from a Gaussian smearing of 0.2 eV. Each energy had a search for lower electronic states. rev-vdW-DF2's also tested for a magnet, and the other methods have spin only where it found one. Wavenumbers are with the slab held still, so by the reduced mass the stretch of a bond to one of its atoms is too low, by up to about half where that atom is much the lighter. Reactants and products are each at their lowest found, and apart, from runs that aren't among those timed here. For a metal complex that any cycle doses, a whole silane, H2, O2, O3 and N2O, that is only among the forms in which it lands from the gas. Free molecules and solids were relaxed in rev-vdW-DF2 too, in cells and meshes of their own, and each method has one cutoff for them and the slab. Atoms count as bonded within 1.22 times the sum of their covalent radii plus 0.1 Å, and hollows of different stacking aren't told apart.", "search": "The learned potential PET-MAD began 18 scans and 40 guesses with the bonds half made, and refined the lowest, which it also tried at 24 other places. Another learned potential climbed from 32 copies of the lowest tops. DFT tried 3 of the lowest paths, and a lower one may exist. Moves between sites and conformers are taken to be faster than the step. One calculator jumped between all these structures, which is the likely cause of any warning on its trajectory's energy.", "known_errors": ["Against 15 barriers of small molecules on Ru, Rh, Ir and NiAl, derived from measurements (three are those of functionals that match molecular beams, one of them RPBE), the mean absolute error was 0.41 eV (46% of the mean size) in rev-vdW-DF2, 0.50 (55%) in r²SCAN+rVV10, 0.35 (39%) in optB88-vdW and 0.16 (18%) in RPBE. On average rev-vdW-DF2 put the 7 from the gas 0.56 eV (77%) too low, the 5 splittings on the surface 0.29 eV (31%) too low and the 3 recombinations 0.28 eV (22%) too high. In rev-vdW-DF2, 29 differences between them of over 0.2 eV (0.87 on average) were 58% off, and 86% had the right sign. So rev-vdW-DF2 missed our pass mark (0.2 eV and 25%, with differences under 50% off and 85% right in sign). RPBE met it. Trends between faces are barely tested. No measured case had a halogen, a precursor or a large ligand, or was on Mo or a silicide.", "In all 26 whole reactions that were checked against tabulated enthalpies (of metal halides, carbonyls and RuO₄), all four methods put the way from the gaseous precursor to the film too far uphill, by a mean 1.6 to 1.9 eV a molecule (47% to 57% of the mean size). Their spread doesn't show this error, and how it's shared among the steps is unknown.", "A random 162 steps were searched again on PET-MAD alone, about three times as hard and from another seed. In rev-vdW-DF2 its top was over 0.1 eV lower (about 14% of a typical barrier) in 24, and that much higher in 11. Only 10 of the lower ones were converged saddles that lead to the products, and those were at most 0.5 eV lower.", "As a test of the program alone, VASP made r²SCAN+rVV10 single points on the same structures for 1099 steps of smaller fragments without spin. Its barriers differed from our DFT code's by a mean 0.004 eV (0.6% of their mean size), and by at most 0.03."], "outcome": "The top is a saddle that was converged on DFT's forces, with a negative curvature along its mode. DFT relaxations from its two sides gave the structures before and after it. Those could stop at 0.05 eV/Å, so either may be a shelf and no true minimum.", "top_above_the_reactants_eV": {"rev-vdW-DF2": 0.18, "r²SCAN+rVV10": 0.06, "optB88-vdW": 0.15, "RPBE": 0.28, "range": "0.22 eV, 131% of their mean size (0.12 eV without RPBE)"}, "top_above_the_free_molecule_eV": {"rev-vdW-DF2": -2.79, "r²SCAN+rVV10": -2.52, "optB88-vdW": -2.9, "RPBE": -0.82, "range": "2.08 eV, 92% of their mean size (0.38 eV without RPBE)", "signs": "agree"}, "reaction_energy_eV": {"rev-vdW-DF2": -0.71, "r²SCAN+rVV10": -0.81, "optB88-vdW": -0.71, "RPBE": -0.67, "range": "0.14 eV, 19% of their mean size (0.10 eV without RPBE)", "signs": "agree"}, "rates": {"about": "By transition-state theory, at kT/h over the highest in free energy of the top and the two sides, with no tunnelling, diffusion or count of equivalent paths. Where two fragments meet, a constant is per site, and is to be multiplied by both coverages. The adsorbate's atoms vibrate harmonically on a rigid slab, with imaginary modes and those under 50 cm⁻¹ raised to that, which understates the entropy of what is loosely bound.", "°C": [200, 300, 400], "forward": {"rev-vdW-DF2_zero_point_change_to_the_top_eV": -0.02, "rev-vdW-DF2_prefactor_over_the_top_at_300_°C_per_s": "4.4e+12", "log10_rate_constant_per_s": {"rev-vdW-DF2": [10.9, 11.2, 11.4], "r²SCAN+rVV10": [12.1, 12.3, 12.3], "optB88-vdW": [11.2, 11.5, 11.7], "RPBE": [9.7, 10.3, 10.6], "range": [2.4, 2.0, 1.7], "range_without_RPBE": [1.2, 1.1, 0.9]}}, "backward": {"rev-vdW-DF2_zero_point_change_to_the_top_eV": 0.0, "rev-vdW-DF2_prefactor_over_the_top_at_300_°C_per_s": "1.7e+12", "log10_rate_constant_per_s": {"rev-vdW-DF2": [2.7, 4.4, 5.6], "r²SCAN+rVV10": [2.9, 4.5, 5.7], "optB88-vdW": [3.1, 4.7, 5.9], "RPBE": [2.1, 3.9, 5.1], "range": [1.0, 0.8, 0.8], "range_without_RPBE": [0.4, 0.3, 0.3]}}, "from_the_gas": {"about": "Of an ideal gas that is trapped at every collision, and then either leaves or takes this step, on 15 sites a nm².", "collisions_per_site_and_s_at_10_Pa": [5200.0, 4700.0, 4300.0], "log10_chance_per_collision": {"rev-vdW-DF2": [0.0, 0.0, 0.0], "r²SCAN+rVV10": [0.0, 0.0, 0.0], "optB88-vdW": [0.0, 0.0, 0.0], "RPBE": [0.0, 0.0, -0.1], "range": [0.0, 0.0, 0.1], "range_without_RPBE": [0.0, 0.0, 0.0]}}}, "in_rev-vdW-DF2": {"apart": {"Ni(tmeda)Cl2*": "Ni to 2 Si; Cl to 1 Ni (×2)", "Ni(tmeda)Cl*": "Ni to 2 Si; Cl to 1 Ni", "Cl*": "Cl to 1 Si"}, "along_the_path": {"before": {"eV_against_the_top_on_the_structures_mesh": -0.16, "parting_Ni1–Cl26_Å": 2.24, "bonded": "Ni to 2 Si; Cl to 1 Ni (×2)"}, "top": {"eV_against_the_top_on_the_structures_mesh": 0.0, "parting_Ni1–Cl26_Å": 2.6, "bonded": "Ni to 2 Si; Cl to 2 Ni; Cl to 1 Ni"}, "after": {"eV_against_the_top_on_the_structures_mesh": -0.08, "parting_Ni1–Cl26_Å": 3.34, "bonded": "Ni to 2 Si; Cl to 2 Ni; Cl to 1 Ni"}}, "at_the_top": {"bonds_to_the_slab_Å": {"Ni1–Si(s)": [2.33, 2.36], "Cl26–Ni(s)": [2.32, 2.55], "Cl27–Ni(s)": [2.3]}, "own_bonds_Å": {"Ni1–N6": 2.3, "C2–N6": 1.48, "N6–C7": 1.48, "N6–C11": 1.48, "C11–C14": 1.52, "Ni1–N17": 2.24, "C14–N17": 1.49, "N17–C18": 1.48, "N17–C22": 1.48, "Ni1–Cl26": 2.6, "Ni1–Cl27": 2.33}, "bader_charge_e": -0.55, "bader_charges_e": {"Ni1": 0.35, "C2": 0.29, "N6": -0.93, "C7": 0.3, "C11": 0.31, "C14": 0.31, "N17": -0.93, "C18": 0.29, "C22": 0.3, "Cl26": -0.56, "Cl27": -0.53}, "work_function_eV": {"clean": 5.02, "with_it": 3.95}, "d_band_centre_of_the_bonded_atoms_when_clean_eV": -1.77, "moment_of_the_cell_μB": 0.45, "largest_move_of_a_slab_atom_Å": 0.29, "wavenumbers_cm-1": "69i 50 57 61 83 92 106 115 130 159 173 182 191 211 215 229 237 253 267 275 280 298 321 374 376 438 443 463 488 571 760 780 912 937 986 989 1002 1023 1050 1080 1082 1101 1143 1165 1188 1223 1226 1268 1273 1334 1368 1387 1390 1410 1418 1424 1428 1430 1434 1438 1441 1448 1452 1454 1456 2875 2888 2890 2893 2896 2900 2970 2976 2985 2987 2995 3004 3051 3056 3067 3068", "structure_Å": "Ni1 0.00 0.00 1.84; C2 -2.41 -1.52 3.39; H3 -3.10 -1.30 2.56; H4 -1.86 -2.43 3.17; H5 -3.01 -1.66 4.31; N6 -1.49 -0.38 3.56; C7 -2.33 0.80 3.88; H8 -1.71 1.67 4.12; H9 -2.99 0.57 4.73; H10 -2.94 1.05 3.00; C11 -0.54 -0.66 4.66; H12 -0.19 -1.69 4.54; H13 -1.07 -0.60 5.64; C14 0.64 0.30 4.67; H15 0.29 1.34 4.67; H16 1.23 0.15 5.60; N17 1.52 0.13 3.49; C18 2.42 1.29 3.38; H19 3.05 1.38 4.29; H20 1.85 2.21 3.24; H21 3.09 1.15 2.51; C22 2.38 -1.06 3.66; H23 2.95 -1.23 2.73; H24 3.09 -0.90 4.49; H25 1.79 -1.96 3.85; Cl26 0.25 -2.59 1.88; Cl27 -0.35 2.29 2.01; Si(s) -1.61 -0.04 0.12; Si(s) 1.48 0.29 0.07; Ni(s) 0.28 -4.26 -0.05; Ni(s) 1.55 -2.02 0.04; Ni(s) -0.54 3.44 0.03"}}, "notes": ["Whatever has over nine atoms other than H is in a wider cell than the rest. Each energy is taken against its own cell's clean slab."], "doubts": ["Some of these results are doubtful; see the notes after them."], "notes_on_the_results": {"doubts": ["Each method takes the free molecule at its own lowest spin, with 0 unpaired electrons in rev-vdW-DF2, but 2 in r²SCAN+rVV10 and 2 in RPBE. On the surface they all began from rev-vdW-DF2's spin, so one that favours another may bind it too weakly, by up to several tenths of an eV.", "On PET-MAD the molecule broke as it landed in 37 of 112 tries, so it probably also has a faster way to split than this one."]}, "run_times": ["a search for a fragment's poses with the learned potential PET-MAD (147 atoms): 2,818 s on 16 vCPUs (AMD EPYC).", "a search for a step's saddles with the learned potential PET-MAD (147 atoms): 1,361 s on 16 vCPUs (AMD EPYC).", "rev-vdW-DF2 search for a saddle and its ends in our DFT code, with the learned potential PET-MAD choosing the steps, 2 runs (147 atoms): 1,114 to 3,387 s each on 16 vCPUs (AMD EPYC, Intel Xeon).", "rev-vdW-DF2 relaxation of a slab in our DFT code (120 atoms): 128 s on 16 vCPUs (Intel Xeon).", "rev-vdW-DF2 single point on a slab in our DFT code, with a search for lower electronic states, 2 runs (120 atoms): 95 to 746 s each on 16 vCPUs (Intel Xeon).", "r²SCAN+rVV10 single point on a slab in our DFT code, with a search for lower electronic states (120 atoms): 472 s on 16 vCPUs (Intel Xeon).", "optB88-vdW single point on a slab in our DFT code, with a search for lower electronic states (120 atoms): 124 s on 16 vCPUs (AMD EPYC).", "RPBE single point on a slab in our DFT code, with a search for lower electronic states (120 atoms): 119 s on 16 vCPUs (Intel Xeon).", "searches for saddles and their ends with a learned potential, and not DFT (147 atoms): 10 s on one shared H100.", "rev-vdW-DF2 single point on a slab in our DFT code, with a search for lower electronic states (147 atoms): 413 s on 32 vCPUs (Intel Xeon).", "r²SCAN+rVV10 single point on a slab in our DFT code, with a search for lower electronic states (147 atoms): 585 s on 32 vCPUs (Intel Xeon).", "optB88-vdW single point on a slab in our DFT code, with a search for lower electronic states (147 atoms): 197 s on 32 vCPUs (AMD EPYC).", "RPBE single point on a slab in our DFT code, with a search for lower electronic states (147 atoms): 218 s on 32 vCPUs (AMD EPYC).", "rev-vdW-DF2 force constants of an adsorbate by finite differences in our DFT code, 5 runs (147 atoms): 1,475 to 3,267 s each on 16 vCPUs (AMD EPYC, Intel Xeon)."]}